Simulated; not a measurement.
{"material": "amorphous Hf₀.₆Ti₀.₄O₂ on GaN", "family": "amorphous insulators on GaN and silicon carbide", "design": {"channel": "GaN", "host": "Hf", "guest": "Ti", "share": 0.4, "nitrogen": 0}, "what": "one cell of amorphous Hf₀.₆Ti₀.₄O₂", "formula": "Hf21Ti14O70", "method": "Quenched from the melt with the learned potential PET-MAD, which also gave the vibrations, and relaxed with its cell in r²SCAN (our DFT code). The gap with vibrations is from one snapshot, so its difference from the gap at rest is noisy. A gap is at Γ. It passes over one filled level for every 20 anions, and up to as many empty ones that are spread over fewer than ten atoms. The optical permittivity is from r²SCAN in VASP.", "check_against_measurements": {"summary": "Barriers for holes were compared with 18 photoemission values from three groups, mostly of simple oxides on GaN. A change of insulator within one group's values was 0.63 eV off, against 1.03 eV for predicting no change, but among the metal oxides alone it was hardly better than predicting no change. Barriers for electrons failed the same check (1.6 eV off, no better than no change), and oxynitrides, the interface's own dipole and the other properties are unchecked.", "properties": {"barrier for holes": {"bar": "missed, with an error in a change of 0.63 eV, where 0.5 was allowed and predicting no change gives 1.03", "least_change_taken_as_resolved": "0.65 eV"}}, "failed": {"barrier for electrons": "an error in a change of 1.63 eV, against a bar of 0.50 and 1.60 for predicting no change"}}, "known_limit": "Against 12 measured cases on GaN and SiC, ten of this method's conduction edges were within about 0.8 eV, as often high as low. MgO's was about 3 eV too low, and that of an oxide of Al and Ti 1.5 eV too high. So a change in the barrier for electrons between insulators was no better than predicting none.", "caveats": ["By our own rule, a cell is partly crystallised if its cations' strongest Bragg peak is over half a perfect crystal's. Glassy ones have 0.15 to 0.4 of it, and some lie between.", "The hybrid's gaps of these glasses can miss those of real films by about 2 eV either way. Silica's is 9.9 eV against a measured 8.9 (Afanas'ev and Stesmans, 2000), and MgO's barriers on GaN are 2.3 eV for holes and 0.1 for electrons, against a measured 1.2 and 2.8 (Supardan and colleagues, 2019)."], "quench_ps": 13.8, "partly_crystallised": false, "density_g_cm3": 6.506, "optical_permittivity_zz": 4.265, "gap_ev": {"r2scan": 3.719, "hse06": 4.971, "dielectric_dependent_pbe0": 5.589, "dielectric_dependent_pbe0_with_vibrations": 5.538}, "cations": {"Hf": {"anions_around": 6.143, "median_bond_angstrom": 2.098}, "Ti": {"anions_around": 5.5, "median_bond_angstrom": 1.933}}, "largest_force_left_ev_angstrom": 0.04, "structure_from_learned_potential": {"lattice_angstrom": [[11.187, 0.0, 0.0], [0.0, 11.187, 0.0], [0.0, 0.0, 11.187]], "sites_fractional": [["Hf", 0.61, 0.1287, 0.8173], ["O", 0.5416, 0.1044, 0.4287], ["Hf", 0.8935, 0.5055, 0.9958], ["Ti", 0.5951, 0.9768, 0.0751], ["Hf", 0.2062, 0.6055, 0.4955], ["O", 0.9997, 0.3072, 0.3019], ["O", 0.9003, 0.951, 0.6388], ["Ti", 0.2834, 0.9205, 0.5231], ["Ti", 0.7681, 0.8473, 0.7245], ["O", 0.0732, 0.0017, 0.7862], ["Ti", 0.2833, 0.6948, 0.799], ["O", 0.9134, 0.7208, 0.6915], ["O", 0.6184, 0.9413, 0.7474], ["O", 0.5415, 0.522, 0.7868], ["O", 0.7743, 0.2493, 0.488], ["O", 0.2241, 0.0772, 0.9407], ["O", 0.8593, 0.4521, 0.3938], ["Hf", 0.3847, 0.7777, 0.0616], ["O", 0.2673, 0.4598, 0.5963], ["O", 0.8099, 0.7874, 0.2186], ["O", 0.8858, 0.5211, 0.1829], ["Hf", 0.2693, 0.3326, 0.4148], ["O", 0.5952, 0.0691, 0.219], ["Hf", 0.9441, 0.3116, 0.4868], ["Hf", 0.2469, 0.0767, 0.7673], ["O", 0.8336, 0.8913, 0.8567], ["Ti", 0.4611, 0.882, 0.723], ["O", 0.3292, 0.6992, 0.2216], ["O", 0.3104, 0.5295, 0.8102], ["O", 0.9941, 0.452, 0.6151], ["O", 0.7174, 0.5372, 0.0034], ["O", 0.9037, 0.7875, 0.4306], ["O", 0.2259, 0.2026, 0.3008], ["O", 0.7634, 0.0101, 0.0609], ["Hf", 0.7217, 0.812, 0.3883], ["O", 0.7688, 0.1289, 0.7369], ["O", 0.9131, 0.6908, 0.9927], ["Ti", 0.4795, 0.9801, 0.3121], ["Hf", 0.4473, 0.1357, 0.5786], ["O", 0.0558, 0.1279, 0.1234], ["O", 0.0516, 0.5953, 0.4289], ["O", 0.1321, 0.7718, 0.8556], ["Hf", 0.9569, 0.9584, 0.4552], ["Hf", 0.5993, 0.6361, 0.6441], ["O", 0.5287, 0.0531, 0.9599], ["Hf", 0.5981, 0.6297, 0.9342], ["O", 0.7457, 0.5298, 0.5944], ["O", 0.1099, 0.9056, 0.5466], ["Hf", 0.8214, 0.8361, 0.0468], ["O", 0.6812, 0.7814, 0.567], ["O", 0.2583, 0.7654, 0.4389], ["O", 0.2771, 0.8957, 0.709], ["O", 0.0619, 0.7206, 0.2198], ["Ti", 0.3923, 0.5431, 0.2117], ["Ti", 0.8563, 0.3598, 0.2327], ["O", 0.7247, 0.6301, 0.3663], ["O", 0.6866, 0.7078, 0.7893], ["O", 0.287, 0.2551, 0.7256], ["O", 0.4356, 0.7203, 0.6709], ["O", 0.26, 0.6582, 0.9785], ["Ti", 0.0716, 0.0425, 0.9878], ["O", 0.3125, 0.4434, 0.0974], ["O", 0.4789, 0.6208, 0.0696], ["O", 0.8225, 0.181, 0.2106], ["Ti", 0.2231, 0.4848, 0.968], ["Hf", 0.09, 0.7302, 0.0312], ["O", 0.2805, 0.4988, 0.3517], ["O", 0.9829, 0.1348, 0.4341], ["O", 0.5255, 0.4961, 0.5492], ["O", 0.4305, 0.0587, 0.754], ["O", 0.4147, 0.7947, 0.8778], ["Hf", 0.1352, 0.3553, 0.6982], ["O", 0.5526, 0.8486, 0.3488], ["Hf", 0.4298, 0.4105, 0.6801], ["Hf", 0.1958, 0.8318, 0.274], ["O", 0.0782, 0.5421, 0.0261], ["Hf", 0.9186, 0.6368, 0.3186], ["O", 0.4125, 0.2968, 0.5105], ["Hf", 0.7069, 0.1538, 0.3503], ["O", 0.8792, 0.4901, 0.8189], ["O", 0.8835, 0.3342, 0.0619], ["O", 0.0748, 0.9682, 0.3102], ["Ti", 0.9225, 0.0959, 0.7486], ["O", 0.7794, 0.9906, 0.3989], ["O", 0.1294, 0.3049, 0.5101], ["Ti", 0.077, 0.1476, 0.2837], ["O", 0.4502, 0.9192, 0.1502], ["O", 0.0005, 0.9, 0.0332], ["O", 0.4476, 0.9355, 0.5607], ["O", 0.6927, 0.3401, 0.2876], ["O", 0.9379, 0.1284, 0.9192], ["O", 0.6354, 0.8104, 0.019], ["O", 0.1381, 0.3792, 0.8733], ["Hf", 0.664, 0.471, 0.4112], ["O", 0.0037, 0.2212, 0.6823], ["O", 0.1755, 0.6831, 0.66], ["Hf", 0.0577, 0.8322, 0.7035], ["O", 0.2733, 0.085, 0.5642], ["O", 0.5187, 0.5018, 0.2973], ["O", 0.22, 0.8575, 0.0969], ["Ti", 0.8211, 0.1758, 0.037], ["O", 0.317, 0.9631, 0.3553], ["O", 0.6964, 0.2176, 0.9508], ["Ti", 0.8835, 0.5559, 0.6776], ["O", 0.5338, 0.2542, 0.7046]]}, "structure_after_r2scan": {"lattice_angstrom": [[11.329, -0.358, -0.042], [-0.358, 11.179, -0.068], [-0.042, -0.068, 11.174]], "sites_fractional": [["Hf", 0.6137, 0.123, 0.8162], ["O", 0.5535, 0.0989, 0.4284], ["Hf", 0.8609, 0.5091, 0.0028], ["Ti", 0.5978, 0.9717, 0.0715], ["Hf", 0.2218, 0.609, 0.5024], ["O", 0.0057, 0.3115, 0.3072], ["O", 0.9112, 0.9496, 0.6309], ["Ti", 0.2791, 0.929, 0.5222], ["Ti", 0.7532, 0.8848, 0.7158], ["O", 0.078, 0.0124, 0.783], ["Ti", 0.2463, 0.6909, 0.8152], ["O", 0.9327, 0.7028, 0.6782], ["O", 0.5984, 0.9328, 0.7616], ["O", 0.5203, 0.5294, 0.7802], ["O", 0.7999, 0.2287, 0.4932], ["O", 0.229, 0.0793, 0.9435], ["O", 0.866, 0.4479, 0.4046], ["Hf", 0.3714, 0.7715, 0.0605], ["O", 0.2943, 0.4703, 0.6038], ["O", 0.7774, 0.8215, 0.1969], ["O", 0.8745, 0.5212, 0.1937], ["Hf", 0.2772, 0.3371, 0.4234], ["O", 0.6098, 0.0511, 0.2226], ["Hf", 0.959, 0.3107, 0.4958], ["Hf", 0.258, 0.088, 0.7704], ["O", 0.8537, 0.8797, 0.8387], ["Ti", 0.4441, 0.872, 0.719], ["O", 0.3244, 0.6982, 0.223], ["O", 0.2286, 0.5216, 0.816], ["O", 0.0024, 0.4468, 0.6331], ["O", 0.6902, 0.5383, 0.0007], ["O", 0.9085, 0.7879, 0.4085], ["O", 0.2284, 0.2121, 0.3039], ["O", 0.7617, 0.0176, 0.0403], ["Hf", 0.7289, 0.8141, 0.3652], ["O", 0.7657, 0.0743, 0.7345], ["O", 0.8986, 0.6916, 0.007], ["Ti", 0.4881, 0.967, 0.3142], ["Hf", 0.4585, 0.1326, 0.5742], ["O", 0.0544, 0.1363, 0.1201], ["O", 0.0665, 0.5851, 0.4383], ["O", 0.1159, 0.7738, 0.8611], ["Hf", 0.9656, 0.9596, 0.4505], ["Hf", 0.6146, 0.6486, 0.6365], ["O", 0.5346, 0.0609, 0.9662], ["Hf", 0.5843, 0.6368, 0.9267], ["O", 0.7478, 0.5347, 0.5933], ["O", 0.1105, 0.9022, 0.5432], ["Hf", 0.819, 0.8468, 0.026], ["O", 0.7031, 0.7968, 0.5689], ["O", 0.2581, 0.7701, 0.4392], ["O", 0.2721, 0.9016, 0.7093], ["O", 0.0589, 0.7156, 0.2253], ["Ti", 0.3854, 0.545, 0.2104], ["Ti", 0.8612, 0.3561, 0.2429], ["O", 0.7342, 0.6311, 0.3632], ["O", 0.6826, 0.716, 0.7876], ["O", 0.299, 0.2698, 0.733], ["O", 0.4551, 0.7291, 0.6477], ["O", 0.2365, 0.6533, 0.9898], ["Ti", 0.0746, 0.0501, 0.9854], ["O", 0.2898, 0.4478, 0.1084], ["O", 0.4653, 0.6233, 0.0638], ["O", 0.8251, 0.1815, 0.2088], ["Ti", 0.1856, 0.4687, 0.9807], ["Hf", 0.0753, 0.728, 0.0398], ["O", 0.2895, 0.503, 0.3609], ["O", 0.004, 0.1359, 0.4348], ["O", 0.5367, 0.4985, 0.5393], ["O", 0.4331, 0.0672, 0.7549], ["O", 0.3925, 0.7779, 0.8703], ["Hf", 0.1523, 0.3738, 0.7152], ["O", 0.5538, 0.8389, 0.3605], ["Hf", 0.4483, 0.4014, 0.6672], ["Hf", 0.1959, 0.8357, 0.2756], ["O", 0.0495, 0.5366, 0.0222], ["Hf", 0.9299, 0.6217, 0.3384], ["O", 0.4223, 0.2912, 0.5045], ["Hf", 0.7177, 0.1462, 0.354], ["O", 0.8653, 0.4903, 0.8267], ["O", 0.8813, 0.3406, 0.0682], ["O", 0.083, 0.9719, 0.3055], ["Ti", 0.933, 0.0922, 0.7466], ["O", 0.7931, 0.9887, 0.3983], ["O", 0.1431, 0.3159, 0.5266], ["Ti", 0.0809, 0.153, 0.2821], ["O", 0.4551, 0.9082, 0.1507], ["O", 0.0012, 0.9045, 0.0326], ["O", 0.4411, 0.9407, 0.5602], ["O", 0.6958, 0.3289, 0.3026], ["O", 0.9431, 0.1303, 0.9154], ["O", 0.6297, 0.8142, 0.0009], ["O", 0.128, 0.3394, 0.8927], ["Hf", 0.6572, 0.4749, 0.4006], ["O", 0.9997, 0.2214, 0.6804], ["O", 0.177, 0.6887, 0.6618], ["Hf", 0.0521, 0.8354, 0.7025], ["O", 0.2789, 0.0919, 0.5671], ["O", 0.518, 0.4986, 0.2867], ["O", 0.2165, 0.8553, 0.1007], ["Ti", 0.8298, 0.1811, 0.0294], ["O", 0.3243, 0.967, 0.3537], ["O", 0.7157, 0.2239, 0.932], ["Ti", 0.8855, 0.5462, 0.6807], ["O", 0.5539, 0.2504, 0.6947]]}, "run_times": ["r²SCAN and HSE06 on the channel's crystal in our DFT code (4 atoms): 11 s on 16 vCPUs (Intel Xeon).", "melt, quench and vibrations of the glass with PET-MAD, 6 runs (105 atoms): 1,919 to 3,175 s each on 4 vCPUs (AMD EPYC).", "r²SCAN relaxation of the glass in our DFT code, 6 runs (105 atoms): 136 to 359 s each on 16 vCPUs (AMD EPYC).", "levels of the glass in our DFT code, once with HSE06 and twice with dielectric-dependent PBE0, 6 runs (105 atoms): 445 to 846 s each on 16 vCPUs (AMD EPYC, Intel Xeon).", "melt and quench of the insulator on the channel with PET-MAD, 10 runs (282 atoms): 1,068 to 2,437 s each on 16 vCPUs (AMD EPYC, Intel Xeon).", "r²SCAN relaxation of the stack in our DFT code, 10 runs (372 atoms): 495 to 902 s each on 16 vCPUs (AMD EPYC, Intel Xeon)."]}